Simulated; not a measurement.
{"series": "Crystals of M(C5Me5)(CH2SiMe3)O2 (C5Me5 is Cc1c(C)c(C)[c-](C)c1C; CH2SiMe3 is C[Si](C)(C)[CH2-])", "what_changes": "the metal M, or the crystal's form", "about": "These values are gathered from the members' own records, and the series may have further members that aren't given here. A pair of members is compared in the methods that have both. The methods disagree on it if two put it in opposite orders, each by more than any stated margin, and it's otherwise too close to tell if one is within that margin. Signs are counted likewise. A percentage is null where the mean size is within the margin. Agreement between methods doesn't show that they're right.", "quantities": [{"quantity": "the static energy of sublimation, in kJ/mol", "methods_and_checks": ["Plane-wave PAW DFT in VASP 6.6.1, at 520 eV, without spin–orbit coupling. rev-vdW-DF2 relaxed the crystal, with its cell and in its starting symmetry unless a mode at Γ proved clearly unstable, and the free molecule. r²SCAN-D4, r²SCAN+rVV10 and, in all but the dearest crystals, PBE0-D4 are single points on those structures. The compound is taken to stay this crystal and to evaporate whole: melting, other crystal forms, the loss of a ligand and decomposition weren't calculated, so a value doesn't show that it can be sublimed. In a check against measurements, rev-vdW-DF2 met our marks for enthalpies and temperatures, but missed our mark for changes between like compounds. They're mostly halides, carbonyls, cyclopentadienyls and β-diketonates, with no amide or alkoxide. Some vibrations, single points and gases' shapes were redone after its first scores. On 69 measured crystals the enthalpy's mean error was 13% in rev-vdW-DF2, 13% in r²SCAN-D4, 19% in r²SCAN+rVV10 and 11% in PBE0-D4, with biases of +8%, +3%, +17% and +3%. Part of that is the measurements', as two of one compound differ by 13% on average, in the 39 that have several. In rev-vdW-DF2 the change between 92 like pairs was off by 14 kJ/mol (81% of its mean size), with the right sign in 40 of the 53 changes of 10 kJ/mol or more. On 29, the kelvins at which a measured pressure is reached were off by 8%, 12%, 8% and 12%, in that order of methods, and the pressures by a mean 1.0, 1.6, 1.0 and 1.7 powers of ten. For the 16 metal-organics, hypothetical packings included, log10 of the calculated pressure over the measured one averaged +1.2, +1.9, +0.1 and +2.4, and 9 M(acac)3's entropies of sublimation were 12 to 20% too high, which r²SCAN+rVV10's high enthalpies offset. Hypothetical packings were off by 24% in 25 enthalpies and 15% in 6 temperatures, in rev-vdW-DF2. The worst temperature, ZrBr4's, was off by -44%."], "members": [{"member": "Mo(C5Me5)(CH2SiMe3)O2 in Pnma, hypothetical, packed as its analogue in COD 2004990", "rev-vdW-DF2": 126.6, "r²SCAN-D4": 113.1, "r²SCAN+rVV10": 129.0, "PBE0-D4": 111.2}, {"member": "W(C5Me5)(CH2SiMe3)O2 in Pnma, COD 2004990", "rev-vdW-DF2": 129.3, "r²SCAN-D4": 115.6, "r²SCAN+rVV10": 132.0, "PBE0-D4": 115.0}], "agreement": {"margin": 2.0, "all methods": {"on_each_member's_sign": {"agree": 2, "disagree": 0}, "on_each_pair's_order": {"agree": 1, "disagree": 0}}, "r²SCAN-D4 against rev-vdW-DF2": {"on_each_member's_sign": {"agree": 2, "disagree": 0}, "on_each_pair's_order": {"agree": 1, "disagree": 0}, "mean_difference": -13.6, "mean_absolute_difference_as_percent_of_the_mean_size": 10.6, "mean_absolute_difference_in_changes_between_members_as_percent_of_their_mean_size": 7.4}, "r²SCAN+rVV10 against rev-vdW-DF2": {"on_each_member's_sign": {"agree": 2, "disagree": 0}, "on_each_pair's_order": {"agree": 1, "disagree": 0}, "mean_difference": 2.55, "mean_absolute_difference_as_percent_of_the_mean_size": 2.0, "mean_absolute_difference_in_changes_between_members_as_percent_of_their_mean_size": 11.1}, "PBE0-D4 against rev-vdW-DF2": {"on_each_member's_sign": {"agree": 2, "disagree": 0}, "on_each_pair's_order": {"agree": 1, "disagree": 0}, "mean_difference": -14.9, "mean_absolute_difference_as_percent_of_the_mean_size": 11.6, "mean_absolute_difference_in_changes_between_members_as_percent_of_their_mean_size": 40.7}}}]}